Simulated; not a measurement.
{"material": "PtSSe on Mo₀.₂₅W₀.₇₅Te₂", "family": "stacked monolayers of transition-metal dichalcogenides", "design": {"first": "Mo0.25W0.75Te2", "second": "PtSSe"}, "what": "The band offsets of one monolayer on another. The barrier for an electron is the second sheet's conduction edge less the first's, and for a hole the first's valence edge less the second's. Where a sheet's two faces are of different elements, the one named last faces the other sheet. A polar sheet's free structure may be given either way up. No sheet's stability was tested. Structures are Cartesian, in Å.", "method": "Each free sheet is relaxed in r²SCAN+rVV10 within its structure type, after a rough relaxation in PBEsol. Its band edges against the vacuum are HSE06's, with r²SCAN's shift by spin–orbit coupling. A slightly strained common cell, relaxed in r²SCAN+rVV10, adds the dipole that joining makes. It stands for a twisted or incommensurate stack, on which the spacing and binding depend. The sheets' mixing of states and screening of each other are left out, as are excitons, and an alloy is one ordered cell. All is in VASP, without spin polarisation.", "check_against_measurements": {"summary": "Five measured barriers for electrons, all between dichalcogenides of Mo, W or Pt, were missed by 0.07 eV on average, and the difference between two that share a sheet by 0.13 eV, against 0.29 for predicting no change. Three are differences of excitons' energies that neglect their binding, so are probably too small (Baranowski 2017, Catanzaro 2023, Zhao 2024), one is converted from a valence offset (Li 2021, with Goryca 2019's gaps), and the only one from tunnelling spectra was missed by 0.26 eV (Zhang 2025). No polar sheet, no sheet of Zr, Hf or Pd, and no gap or binding energy was checked.", "properties": {"barrier for electrons": {"bar": "missed, with only five measured junctions and four independent changes, where it asks for six of each (their error in a change was 0.13 eV, against 0.29 for predicting none)", "least_change_taken_as_resolved": "0.3 eV"}}, "failed": {"barrier for holes": "an error in a change of 1.12 eV, against a bar of 0.35 and 1.07 for predicting no change, mostly through three doubtful measurements among nine"}}, "warnings": ["The telluride alloy is in its prismatic form. Grown crystals with over about 8% of W are distorted semimetals instead (Rhodes et al., arXiv:1610.02480)."], "caution": "Some of these results are doubtful; see the notes after them.", "first": {"name": "Mo0.25W0.75Te2", "formula": "MoW3Te8", "structure_type": "trigonal prisms, with the metals ordered in a 2×2 cell", "edges_against_the_facing_vacuum_eV": {"r2SCAN": {"valence": -4.885, "conduction": -3.723}, "HSE06": {"valence": -5.062, "conduction": -3.582}, "HSE06_with_spin_orbit_shift": {"valence": -4.825, "conduction": -3.601}}, "edges_in_this_cell's_zone": ["K", "K"], "gap_eV": 1.223, "least_direct_gap_eV": 1.223, "vacuum_rise_from_far_to_facing_side_eV": -0.0, "before_relaxing": {"symbols": ["Te", "Mo", "Te", "Te", "W", "Te", "Te", "W", "Te", "Te", "W", "Te"], "cell": [[7.1788, 0.0, 0.0], [-3.5894, 6.217023, 0.0], [0.0, 0.0, 17.58497]], "positions": [[0.0, 2.072341, 7.0], [0.0, 0.0, 8.792485], [0.0, 2.072341, 10.58497], [-1.7947, 5.180853, 7.0], [-1.7947, 3.108512, 8.792485], [-1.7947, 5.180853, 10.58497], [3.5894, 2.072341, 7.0], [3.5894, 0.0, 8.792485], [3.5894, 2.072341, 10.58497], [1.7947, 5.180853, 7.0], [1.7947, 3.108512, 8.792485], [1.7947, 5.180853, 10.58497]]}, "relaxed": {"symbols": ["Te", "Mo", "Te", "Te", "W", "Te", "Te", "W", "Te", "Te", "W", "Te"], "cell": [[7.085691, 0.0, 0.0], [-3.542846, 6.136389, 0.0], [0.0, 0.0, 17.596653]], "positions": [[-0.0, 2.044153, 7.0], [-0.0, 0.0, 8.798326], [-0.0, 2.044153, 10.596653], [-1.772557, 5.114312, 7.0], [-1.767593, 3.070406, 8.798326], [-1.772557, 5.114312, 10.596653], [3.542846, 2.045463, 7.002985], [-0.0, 6.131966, 8.798326], [3.542846, 2.045463, 10.593668], [1.772557, 5.114312, 7.0], [1.767593, 3.070406, 8.798326], [1.772557, 5.114312, 10.596653]]}}, "second": {"name": "PtSSe", "formula": "PtSeS", "structure_type": "octahedra, like CdI₂", "edges_against_the_facing_vacuum_eV": {"r2SCAN": {"valence": -5.9, "conduction": -4.115}, "HSE06": {"valence": -6.179, "conduction": -3.911}, "HSE06_with_spin_orbit_shift": {"valence": -6.042, "conduction": -3.931}}, "edges_in_this_cell's_zone": ["Γ", "0.45 Å⁻¹ from Γ"], "gap_eV": 2.111, "least_direct_gap_eV": 2.29, "vacuum_rise_from_far_to_facing_side_eV": -0.744, "before_relaxing": {"symbols": ["S", "Pt", "Se"], "cell": [[3.4463, 0.0, 0.0], [-1.72315, 2.984583, 0.0], [0.0, 0.0, 16.970596]], "positions": [[-0.0, 1.989722, 7.0], [0.0, 0.0, 8.359818], [1.72315, 0.994861, 9.970596]]}, "relaxed": {"symbols": ["S", "Pt", "Se"], "cell": [[3.606292, 0.0, 0.0], [-1.803146, 3.12314, 0.0], [0.0, 0.0, 16.576884]], "positions": [[-0.0, 2.082093, 7.0], [-0.0, 0.0, 8.224162], [1.803146, 1.041047, 9.576884]]}}, "alignment": "type II, with electrons in PtSSe and holes in Mo₀.₂₅W₀.₇₅Te₂, 0.96 eV apart", "barriers_from_first_into_second_eV": {"electron": -0.262, "hole": 1.15}, "stack": {"principal_strains": [[0.0302, 0.0302], [-0.0277, -0.0277]], "spacing_A": 3.684, "rigid_binding_meV_per_A2": 15.8, "rise_of_second_sheet_by_the_dipole_eV": 0.068, "before_relaxing": {"symbols": ["Te", "Mo", "Te", "Te", "W", "Te", "Te", "W", "Te", "Te", "W", "Te", "Te", "Mo", "Te", "Te", "W", "Te", "Te", "W", "Te", "Te", "W", "Te", "Te", "Mo", "Te", "Te", "W", "Te", "Te", "W", "Te", "Te", "W", "Te", "S", "Pt", "Se", "S", "Pt", "Se", "S", "Pt", "Se", "S", "Pt", "Se", "S", "Pt", "Se", "S", "Pt", "Se", "S", "Pt", "Se", "S", "Pt", "Se", "S", "Pt", "Se", "S", "Pt", "Se", "S", "Pt", "Se", "S", "Pt", "Se", "S", "Pt", "Se"], "cell": [[12.642992, 0.0, 0.0], [-6.321497, 10.949152, 0.0], [0.0, 0.0, 23.602537]], "positions": [[2.105816, 7.299434, 7.0], [-0.0, 7.299435, 8.798326], [2.105816, 7.299434, 10.596653], [5.268587, 9.125461, 7.0], [3.163026, 9.120348, 8.798326], [5.268587, 9.125461, 10.596653], [2.107165, 3.649717, 7.002985], [6.316939, 7.299434, 8.798326], [2.107165, 3.649717, 10.593668], [5.268587, 5.473407, 7.0], [3.163026, 5.478521, 8.798326], [5.268587, 5.473407, 10.596653], [2.105816, -0.0, 7.0], [0.0, 0.0, 8.798326], [2.105816, -0.0, 10.596653], [5.268588, 1.826027, 7.0], [3.163026, 1.820913, 8.798326], [5.268588, 1.826027, 10.596653], [-4.214331, 7.299434, 7.002985], [6.31694, -1e-06, 8.798326], [-4.214331, 7.299434, 10.593668], [-1.052909, 9.123124, 7.0], [-3.15847, 9.128238, 8.798326], [-1.052909, 9.123124, 10.596653], [8.427312, 3.649717, 7.0], [6.321496, 3.649717, 8.798326], [8.427312, 3.649717, 10.596653], [-1.052909, 5.475744, 7.0], [-3.15847, 5.47063, 8.798326], [-1.052909, 5.475744, 10.596653], [8.428661, -1e-06, 7.002985], [-0.004557, 3.649717, 8.798326], [8.428661, -1e-06, 10.593668], [-1.052909, 1.82369, 7.0], [9.484522, 1.828804, 8.798326], [-1.052909, 1.82369, 10.596653], [9.062841, 1.29299, 16.602537], [10.521647, 2.696727, 15.378375], [8.576571, 3.258222, 14.025653], [6.631496, 3.819718, 16.602537], [8.090303, 5.223455, 15.378375], [6.145227, 5.784949, 14.025653], [5.658958, 0.450748, 16.602537], [7.117765, 1.854485, 15.378375], [5.172689, 2.41598, 14.025653], [4.200151, 6.346445, 16.602537], [5.658958, 7.750182, 15.378375], [3.713882, 8.311677, 14.025653], [3.227614, 2.977475, 16.602537], [4.68642, 4.381212, 15.378375], [2.741344, 4.942707, 14.025653], [-4.066421, 10.557657, 16.602537], [3.713882, 1.012242, 15.378375], [1.768806, 1.573737, 14.025653], [1.768807, 8.873172, 16.602537], [3.227613, 10.276909, 15.378375], [1.282537, 10.838404, 14.025653], [0.796269, 5.504202, 16.602537], [2.255075, 6.90794, 15.378375], [0.309999, 7.469434, 14.025653], [-0.176269, 2.135233, 16.602537], [1.282538, 3.53897, 15.378375], [-0.662538, 4.100465, 14.025653], [5.172689, 9.715415, 16.602537], [0.31, 0.17, 15.378375], [11.007916, 0.731495, 14.025653], [-1.635076, 8.03093, 16.602537], [-0.176269, 9.434667, 15.378375], [-2.121345, 9.996162, 14.025653], [10.035379, 4.66196, 16.602537], [-1.148807, 6.065697, 15.378375], [-3.093883, 6.627192, 14.025653], [7.604034, 7.188687, 16.602537], [-3.580152, 8.592425, 15.378375], [7.117764, 9.153919, 14.025653]]}, "relaxed": {"symbols": ["Te", "Mo", "Te", "Te", "W", "Te", "Te", "W", "Te", "Te", "W", "Te", "Te", "Mo", "Te", "Te", "W", "Te", "Te", "W", "Te", "Te", "W", "Te", "Te", "Mo", "Te", "Te", "W", "Te", "Te", "W", "Te", "Te", "W", "Te", "S", "Pt", "Se", "S", "Pt", "Se", "S", "Pt", "Se", "S", "Pt", "Se", "S", "Pt", "Se", "S", "Pt", "Se", "S", "Pt", "Se", "S", "Pt", "Se", "S", "Pt", "Se", "S", "Pt", "Se", "S", "Pt", "Se", "S", "Pt", "Se", "S", "Pt", "Se"], "cell": [[12.642992, 0.0, 0.0], [-6.321497, 10.949152, 0.0], [0.0, 0.0, 23.897716]], "positions": [[2.108522, 7.299599, 7.000794], [0.001028, 7.299547, 8.760424], [2.10798, 7.297727, 10.526511], [5.26758, 9.123243, 7.001552], [3.164941, 9.11727, 8.762619], [5.266568, 9.123866, 10.525273], [2.106894, 3.64913, 7.005469], [6.314138, 7.299458, 8.763262], [2.105297, 3.648516, 10.520107], [5.267398, 5.475767, 7.000515], [3.161711, 5.478894, 8.760558], [5.260876, 5.473092, 10.519216], [2.108407, -0.000194, 7.001612], [0.000307, 0.000105, 8.762877], [2.109371, -0.001969, 10.525094], [5.267106, 1.823665, 7.000193], [3.162819, 1.818418, 8.76264], [5.268875, 1.818846, 10.51529], [8.428348, 7.300135, 7.005612], [-0.004297, 10.947345, 8.759903], [8.425852, 7.300549, 10.518633], [-1.054365, 9.125241, 7.000789], [-3.156692, 9.129764, 8.76382], [-1.049685, 9.122162, 10.523738], [8.429877, 3.649796, 7.0], [6.320223, 3.649539, 8.758648], [8.428421, 3.65403, 10.513441], [-1.054043, 5.473687, 7.000695], [-3.157434, 5.471974, 8.760244], [-1.054222, 5.477951, 10.524691], [2.107945, 10.949078, 7.004951], [-0.006821, 3.651528, 8.762512], [2.112337, 10.949361, 10.513784], [11.589057, 1.825889, 7.001193], [9.486727, 1.831325, 8.761261], [11.590972, 1.830803, 10.522705], [9.063056, 1.292157, 16.896642], [10.523303, 2.695617, 15.624334], [8.577898, 3.253694, 14.213225], [6.631965, 3.82036, 16.897716], [8.091415, 5.223639, 15.624841], [6.149799, 5.786316, 14.20809], [5.656592, 0.449396, 16.89597], [7.116618, 1.853633, 15.62711], [5.17187, 2.421045, 14.211801], [4.199927, 6.349708, 16.897204], [5.659375, 7.751765, 15.620965], [3.712156, 8.311776, 14.201217], [3.227896, 2.978412, 16.896509], [4.686522, 4.383012, 15.624621], [2.742625, 4.947153, 14.202544], [-4.066807, 10.556325, 16.895074], [3.711892, 1.011727, 15.622205], [1.767347, 1.576985, 14.20234], [1.767144, 8.873054, 16.896958], [3.227694, 10.276614, 15.622877], [1.276767, 10.836706, 14.209038], [0.797329, 5.504837, 16.896402], [2.255274, 6.909615, 15.620838], [0.309046, 7.468152, 14.200501], [-0.174119, 2.135131, 16.89546], [1.282675, 3.539411, 15.620705], [-0.660831, 4.098347, 14.202838], [5.172755, 9.716256, 16.895861], [0.309552, 0.169294, 15.620454], [11.004922, 0.728045, 14.204945], [-1.636387, 8.029031, 16.89714], [-0.178081, 9.433366, 15.62303], [-2.122252, 9.997531, 14.203455], [-2.605434, 4.660868, 16.897321], [-1.148678, 6.065775, 15.621297], [-3.08963, 6.624436, 14.203855], [7.604015, 7.188674, 16.895168], [-3.580662, 8.591925, 15.620416], [7.118757, 9.15368, 14.201055]]}}, "notes_on_the_results": {"warnings": ["One barrier is too near zero for this method to settle the type of alignment."]}, "run_times": ["r²SCAN+rVV10 relaxation of a free sheet in VASP, on 5×5 k-points (12 atoms): 1,601 s on 16 vCPUs (AMD EPYC).", "r²SCAN and HSE06 bands of a free sheet in VASP, on 6×6 k-points (12 atoms): 385 s on 60 vCPUs (Intel Xeon).", "r²SCAN bands of a free sheet with spin–orbit coupling in VASP, on 6×6 k-points (12 atoms): 180 s on 60 vCPUs (Intel Xeon).", "r²SCAN+rVV10 relaxation of a free sheet in VASP, on 9×9 k-points (3 atoms): 334 s on 16 vCPUs (Intel Xeon).", "r²SCAN and HSE06 bands of a free sheet in VASP, on 18×18 k-points (3 atoms): 274 s on 16 vCPUs (AMD EPYC).", "r²SCAN bands of a free sheet with spin–orbit coupling in VASP, on 36×36 k-points (3 atoms): 374 s on 16 vCPUs (Intel Xeon).", "r²SCAN+rVV10 search for the stack's spacing in VASP, on 2×2 k-points (75 atoms): 3,134 s on 60 vCPUs (AMD EPYC).", "r²SCAN+rVV10 relaxation of the stack in VASP, on 2×2 k-points (75 atoms): 2,723 s on 60 vCPUs (AMD EPYC).", "r²SCAN+rVV10 energy and dipole of the stack in VASP, on 2×2 k-points (75 atoms): 1,366 s on 60 vCPUs (AMD EPYC).", "r²SCAN+rVV10 energy and dipole of the stack's lower sheet in VASP, on 2×2 k-points (36 atoms): 749 s on 60 vCPUs (AMD EPYC).", "r²SCAN+rVV10 energy and dipole of the stack's upper sheet in VASP, on 2×2 k-points (39 atoms): 727 s on 60 vCPUs (AMD EPYC)."]}